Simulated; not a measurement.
{"film": "amorphous In–Ga–Zn oxide (In:Ga:Zn = 4:1:1)", "defect": "an oxygen vacancy", "series": "Oxygen vacancies in amorphous In–Ga–Zn oxide (In:Ga:Zn = 4:1:1), from site to site", "method": "Plane-wave PAW DFT in our DFT code, at the one k-point (¼, ¼, ¼) and at the film's own fixed lattice. r²SCAN found the structures, with the middle of a smooth cutoff at 330 eV in the searches and then at 540 eV. HSE06, DD-PBE0 and HISS are single points at those structures, at 510 eV. DD-PBE0 has 1/ε∞ = 0.257 of exact exchange, by the film's calculated ε∞, and HISS is a double range-separated hybrid. An even number of electrons was relaxed without spin, and then tested for a lower magnetic state in r²SCAN, but in the hybrids only at saddles with a narrow gap. \"HSE06, relaxed\" is no single point, but has each structure converged again in HSE06. At each charge DFT relaxed starting structures about the site, and for a full shell that stayed there a learned potential proposed more. The lowest form at the site was taken, which needn't be the lowest in the cell. Where hops were searched, it then settled, step by step, into any lower minimum that it reaches with its electrons kept, either over less than 0.2 eV or, if that minimum is no hop away, by a way no higher than its lowest hop. Values are for the settled form unless they say otherwise. A vacancy lies at that O site of the perfect film which is left over when all O are matched to those by the least movement, so it can move while trapped electrons stay on some of the same metals. An ionised one often settles at another site, and its main level then includes that move. Annealing, which wasn't done, would let an ionised one find lower sites and the glass close up further about it, and so raise its levels. A formation energy has the Fermi level at the conduction edge, counts O from ½O₂ and H from ½H₂ at rest, and has Kumagai and Oba's correction for a charge's images. A level (q/q′) is the Fermi level at which those charges tie. Levels are counted from the same method's conduction edge in the perfect cell, with its atoms at rest, so a negative one is in the gap and a positive one in the band. That edge is at Γ, from a 2×2×2 mesh. Electrons that spread over more than a quarter of the atoms are the band's, and give no value. Atoms' shares and charges, lengths and harmonic wavenumbers are r²SCAN's. A free energy adds the ideal gas and three modes for each atom that comes or goes, and no other change in the film's vibrations or edges. To see whether the glass itself had relaxed, each full shell's form was undone, with any missing O put back in the best of up to 25 holes. A form one hop away wasn't, and may include such a gain. It's the end of one of the lowest few hops, and others may end lower. In, Ga and Zn count as bonded to O within 2.65, 2.35 and 2.5 Å, and to H within 2.45, 2.2 and 2.25. A bond to O is broken or made if it passes that by 0.15 Å on both sides. Coordinates are in Å from the O, the vacant site, the H or the middle of two H.", "film's_making": "The film is modelled by 7 cubic, periodic and stoichiometric cells of 174 atoms, with no surface and no hydrogen of their own. A learned potential cooled each from a melt, at 10 K/ps from 1,900 to 700 K, at no pressure. 1 more of this film's cells was dropped for beginning to crystallise. r²SCAN relaxed the cells to zero pressure, though a cube keeps a shear stress of about 1 GPa, and aged them: it put a vacancy (neutral, and +2) or a proton at each O, or a hydride beside each metal atom, relaxed, undid that and relaxed again, and kept any form that was over 0.04 eV lower with no O–O or metal–metal bond. A wider search can still find lower ones. A sputtered or ALD film isn't made so, and its structure may differ.", "known_errors": "At 34 sites r²SCAN's search was repeated with twice the effort and another seed. Of their 60 forms, 49 kept their energy within 0.05 eV. Seven came out lower, by up to 0.4 eV (about 30% of r²SCAN's gap), and four higher, by up to 0.75. Forms in five compositions were relaxed again in cells eight times as large, in r²SCAN at the lower cutoff and with no new search. Some bare vacancies then gave their electrons to the band, and fell by 0.4 to 1.5 eV (30% of r²SCAN's gap or more), so the small cell can hold forms that a film wouldn't. They were all three neutral ones whose filled level lay within 0.3 eV of the conduction edge, three of 13 from there to 0.7, and seven of nine at +1 within 0.6, but none of 13 deeper forms. With electrons kept at the defect, 39 levels moved by 0.05 eV (root mean square; 4% of that gap), and 81 formation energies by 0.06, but 20 others, in which more than five atoms move over 0.5 Å, by 0.18 (15%). At the same structures, 16 r²SCAN levels differed in VASP by 0.04 eV, and 40 formation energies by 0.07 (root mean squares; 3 and 5% of the gap). From each method's conduction edge, 29 levels lay on average 0.57 eV higher in r²SCAN than in the RPA with G₀W₀'s edge, and 0.40 higher in HSE06 (19 and 14% of G₀W₀'s gap). DD-PBE0's and HISS's differed from the RPA's by 2 and 5% of it (root mean squares), though their gaps are 17% wider. Where the ionised vacancy barely stays at its site, how far it settles depends on the search. ", "lab_check": "We found no measured thermodynamic level or formation energy of this defect in an amorphous film, so those and their trends with composition are unchecked. In crystalline ZnO, each method makes the vacancy deep, with no stable +1 charge, as is observed. Its filled level's depth there was 32% (1.0 eV) less than its absorption peak's energy in HSE06, which misses our bar of 0.8 eV, and 9 to 11% less in DD-PBE0 and HISS. With no bar set, 53 neutral vacancies' filled levels in amorphous InGaZnO₄ were compared with the mean optical depths of states in two sorts of transistor, which were put down to vacancies only by comparison with DFT. On average HSE06's were 17 and 31% too shallow, DD-PBE0's 36 and 13% too deep, and HISS's within 15%. HSE06's gap of amorphous InGaZnO₄ is 21% under measured ones, and DD-PBE0's and HISS's are 8 to 9% over.", "cell": {"atoms": "In48 Ga12 Zn12 O102", "side_Å": 13.17, "film's_density_g/cm³": 6.37}, "site": "cell 5, site 157 (In2Ga2), an O that was chosen at random, apart from its cell's others, but its defect then led to a lower form of the cell, in which it needn't be a typical one", "that_O_in_the_perfect_film": {"its_metals_(and_how_many_O_each_has)": "Ga at 1.87 Å (4 O), Ga at 2.02 Å (5 O), In at 2.44 Å (6 O), In at 2.46 Å (6 O)", "Bader_charge_e": -1.32, "electron's_potential_energy_over_the_mean_at_O_eV": -0.02, "atoms_within_3.5_Å_xyz": "O 0.00 0.00 0.00; Ga 0.97 -1.41 0.76; Ga -1.10 -0.62 -1.58; In 0.92 1.95 -1.14; In -0.42 1.70 1.73; O 0.11 0.59 -2.51; O -2.09 -1.69 -0.30; O 1.59 1.46 1.97; O -2.30 1.74 0.56; O 0.60 -1.36 2.54; O 2.71 0.98 -0.71; In -2.83 -0.29 1.04; O 2.80 -1.41 0.30; O -1.66 0.27 2.75; O 0.58 -3.18 0.17; O -0.08 3.30 0.15; O -0.58 -2.11 -2.55"}, "cell's_gap_eV": {"r²SCAN": 1.17, "HSE06": 2.25, "DD-PBE0": 3.01, "HISS": 3.15, "HSE06, relaxed": 2.34}, "calculated_static_permittivity_in_the_correction": 14.0, "charges": [{"charge": "+2", "starting_structures": "27, of which 4 went to another place or bonding", "has_settled_at_another_O_site": {"its_metals_(and_how_many_O_each_has)": "Ga at 1.94 Å (5 O), In at 2.07 Å (5 O), In at 2.18 Å (5 O)", "Bader_charge_e": -1.27, "electron's_potential_energy_over_the_mean_at_O_eV": 0.28}, "from_the_chosen_site_Å": 2.7, "film's_change": {"furthest_move": "O by 1.94 Å", "move_over_0.5_Å": "3 O and 2 In", "bonds_broken": "2 In–O and 1 Zn–O", "bonds_made": "4 In–O and 1 Ga–O"}, "atoms_within_3.5_Å_xyz": "O 1.52 1.10 0.43; In -0.62 1.44 1.22; Ga 1.02 1.16 -1.36; O -0.79 1.59 -1.20; O -0.41 -0.57 2.16; O 1.21 -0.35 -2.30; In 0.51 -2.29 1.26; O -2.79 -0.82 -0.70; Zn -2.37 0.56 -1.91; O 2.58 -1.68 0.48; Ga 2.93 0.05 1.11; O -0.37 -3.27 -0.33", "formation_energy_eV": {"r²SCAN": 1.42, "HSE06": 1.55, "DD-PBE0": 2.23, "HISS": 2.56, "HSE06, relaxed": 1.62}, "of_which_the_images'_correction_in_r²SCAN_eV": 0.31, "formation_energy_at_the_chosen_site,_before_it_settles_eV": {"r²SCAN": 2.1, "HSE06": 2.08, "DD-PBE0": 2.75, "HISS": 2.97, "HSE06, relaxed": 2.15}, "to_add_for_a_free_energy_eV": {"for its O, against 0.2 bar of O₂": {"100 °C": -0.38}}}, {"charge": "+1", "starting_structures": "1, of which 1 gave electrons to the conduction band"}, {"charge": "0", "starting_structures": "63, of which 57 gave electrons to the conduction band and 6 went to another place or bonding"}], "level_(+2/0)_from_the_conduction_edge_eV": "None was found: in r²SCAN no starting structure in the lower cell held further electrons at the defect while that stayed at its site, so there it's a shallow donor.", "notes": ["Adding this defect and undoing it lowered the cell by 0.20 eV in r²SCAN, so the search began again from the lower cell, in which the chosen O may have moved, and all values are counted from that."], "note_on_the_runs": "A run of rough relaxations has up to four, with the time of all and the steps of the longest.", "run_times": ["rough r²SCAN relaxations of a search, in our DFT code, 63 runs (173 to 174 atoms): 53 to 944 s each on 8 vCPUs (AMD EPYC, Intel Xeon).", "relaxations with a learned potential, and not DFT, 3 runs (173 atoms): 3 to 7 s each on one shared H100.", "r²SCAN relaxation and single point, in our DFT code, 4 runs (173 to 174 atoms): 232 to 353 s each on 8 vCPUs (AMD EPYC).", "rough r²SCAN relaxations of a search, in our DFT code, 10 runs (173 atoms): 406 to 2,427 s each on 4 vCPUs (AMD EPYC, Intel Xeon).", "single points in HSE06, DD-PBE0, HISS, with the search for lower states, in our DFT code, 3 runs (173 to 174 atoms): 38 to 58 s each on one H200.", "HSE06 relaxation and single point, in our DFT code, 3 runs (173 to 174 atoms): 22 to 28 s each on one H200.", "the molecule O₂ in each method, in our DFT code (2 atoms): 58 s on one H200.", "r²SCAN force constants by finite differences, in our DFT code (174 atoms): 305 s on 8 vCPUs (AMD EPYC).", "single points in r²SCAN, HSE06, DD-PBE0, HISS, with the search for lower states, in our DFT code (174 atoms): 125 s on one H200.", "single points in HSE06, with the search for lower states, in our DFT code (174 atoms): 38 s on one H200.", "r²SCAN relaxation and single point, in our DFT code (174 atoms): 18 s on one H200."]}